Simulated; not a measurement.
{"formula": "SmRh3C", "space_group": "Pm-3m", "property": "electric field gradients and quadrupole couplings", "method": {"name": "r²SCAN", "program": "our DFT code", "known_error": "In our tests on 74 crystals, 83 quadrupole couplings of various elements lay typically 10% from the measured ones, and within 25% four times in five, though small ones can be far off."}, "notes": ["Vzz at other sites: Sm 0 by symmetry, C 0 by symmetry.", "In our tests on five metals of lanthanides with 4f in the core, each relaxed in both codes, our DFT code's and VASP's gradients at atoms other than the lanthanide and Pt differed by up to a quarter, and small ones and their asymmetries by more.", "The remaining notes are on the crystal's structure and ground state.", "Sm is calculated as trivalent, with its 4f electrons held in the core, so their moment and levels are left out. Its PAW file is pslibrary's, regenerated with an added f projector that was set by agreement with VASP."], "caution": "Some of these results are doubtful; see the notes after them.", "structure": {"cell": {"a": 4.18}, "sites": [["Sm", "1a", 0, 0, 0], ["Rh", "3c", 0, 0.5, 0.5], ["C", "1b", 0.5, 0.5, 0.5]], "relaxed_in": "r²SCAN", "starting_structure": "a calculated one from the Materials Project"}, "values": {"sites": null}, "ground_state": {"method": "r²SCAN", "program": "our DFT code", "energy_above_hull_meV_per_atom": 0, "magnetic_order_without_4f_moments": "none"}, "notes_on_the_results": {"notes": ["The gradients are for atoms at rest. Vzz is the tensor's principal value of largest size, in 10²¹ V/m², and η its asymmetry. None is given as a value, since a gradient at Rh didn't settle.", "The gradient at Rh didn't settle, since its Vzz of about +0.01 changes by 0.17 on a coarser mesh of k-points.", "At another element's site that isn't called unsure, a coarser mesh of k-points may change the gradient by up to a quarter, or by 0.04 × 10²¹ V/m² where it is small."]}, "run_times": {"this_property": ["Our DFT code, r²SCAN single point with electric field gradients, 2 runs (5 atoms): 9 s (5,488 k-points) and 11 s (2,916 k-points) on 4 vCPUs."]}}